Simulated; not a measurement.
{"formula": "In2CrVO6", "space_group": "R3", "property": "Bader charges", "method": {"name": "r²SCAN+U (U = 1 eV on Cr and 1 eV on V), with Bader's analysis of the density", "program": "our DFT code", "known_error": "In our tests on over 100 crystals, our DFT code's and VASP's mean charges of an element differed by 0.01 e in the median, and by about 0.3 e at most, in perchlorates, where our DFT code's match a calculation with all the electrons."}, "notes": ["A Bader charge is not an oxidation state: in a salt it's usually smaller, and in an alloy it also counts how the atoms share the space.", "Our own script averages the atoms' charges, and gives any maximum of the density on a bond between two like atoms of a non-metal or metalloid to those atoms.", "The remaining notes are on the crystal's structure and ground state.", "In our tests on oxides, the gap in r²SCAN with a U missed measured ones by 0.5 eV on average, and was about as often too wide as too narrow.", "r²SCAN+U can choose the wrong magnetic order, or give one to a crystal that really has none."], "caution": "The crystal's structure or ground state is in some doubt; see the notes after the results.", "structure": {"cell": {"a": 5.28, "c": 13.884}, "sites": [["In", "3a", 0, 0, 0], ["In", "3a", 0, 0, 0.499], ["Cr", "3a", 0, 0, 0.7122], ["V", "3a", 0, 0, 0.2145], ["O", "9b", 0.0534, 0.7042, 0.7842], ["O", "9b", 0.0547, 0.3533, 0.2852]], "relaxed_in": "r²SCAN+U (U = 1 eV on Cr and 1 eV on V)", "starting_structure": "a calculated one from the Alexandria database"}, "values": {"mean_charges_e": {"In": 1.95, "Cr": 1.88, "V": 1.97, "O": -1.29}, "mean_basin_volumes_Å3": {"In": 11.9, "Cr": 7.8, "V": 7.9, "O": 12.0}}, "ground_state": {"method": "r²SCAN+U", "program": "our DFT code", "energy_above_hull_meV_per_atom": 46, "magnetic_order": "ferromagnetic", "kind_of_order_is_decided_in_this_method": false}, "notes_on_the_results": {"notes": ["The remaining notes are on the crystal's structure and ground state.", "The magnetic order is undecided, since the lowest states are too close to rank with confidence.", "The gap depends on the order: in r²SCAN+U and on the same k-points, another state, with opposed spins and no net moment, has a gap that is 0.05 eV wider."]}, "run_times": {"this_property": ["Our DFT code, r²SCAN+U single point with Bader charges (10 atoms, 392 k-points, spin-polarised): 25 s on 16 vCPUs (AMD EPYC)."]}}